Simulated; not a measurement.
{"formula": "Ag6Mo10O33", "space_group": "P-1", "property": "relaxed structure and ground state", "method": {"name": "LDA", "program": "dft", "in_general": "The crystal is relaxed with density functional theory in a plane-wave PAW code, using LDA, the local density approximation, with spin. DFT starts from a learned potential's guess (PET-MAD or PET-OMat) where that lies near the starting structure, and from the starting structure too where the guess goes far. A few collinear magnetic orders are tried wherever a moment survives, and the relaxation keeps the starting symmetry unless such an order lowers it. All this is at 0 K, for perfectly ordered crystals, without zero-point energy, spin–orbit coupling, a Hubbard U or long-range dispersion forces.", "caveats": ["Its PAW files were made for PBE, and in tests two programs' LDA formation energies typically differed by 0.01 eV per atom, and by 0.02 in oxides."]}, "values": {"volume_Å3_per_atom": 12.83, "density_g_per_cm3": 5.64, "formation_energy_eV_per_atom": -1.83, "band_gap_eV": 1.43, "least_direct_gap_eV": 1.46, "magnetic_order": "none"}, "structure": {"cell": {"a": 7.434, "b": 8.338, "c": 11.223, "alpha": 74.73, "beta": 75.37, "gamma": 72.58}, "sites": [["Ag", "2i", 0.2311, 0.3954, 0.1807], ["Ag", "2i", 0.3524, 0.0126, 0.2439], ["Ag", "2i", 0.5396, 0.3635, 0.7099], ["Mo", "2i", 0.0639, 0.7688, 0.5357], ["Mo", "2i", 0.1554, 0.2107, 0.9396], ["Mo", "2i", 0.1777, -0.0003, 0.6847], ["Mo", "2i", 0.2801, 0.8066, 0.9985], ["Mo", "2i", 0.4359, 0.2265, 0.4655], ["O", "1a", 0, 0, 0], ["O", "2i", 0.0386, 0.0055, 0.3743], ["O", "2i", 0.0205, 0.6246, 0.6734], ["O", "2i", 0.1051, 0.1738, 0.7561], ["O", "2i", 0.1052, 0.6626, 0.0553], ["O", "2i", 0.1817, 0.1974, 0.0916], ["O", "2i", 0.1812, 0.6504, 0.4227], ["O", "2i", 0.1929, 0.1715, 0.4975], ["O", "2i", 0.204, 0.8301, 0.8112], ["O", "2i", 0.2727, 0.3631, 0.8497], ["O", "2i", 0.289, 0.8233, 0.5532], ["O", "2i", 0.305, 0.8207, 0.1452], ["O", "2i", 0.3535, 0.012, 0.9061], ["O", "2i", 0.3883, 0.3586, 0.5696], ["O", "2i", 0.4125, 0.3645, 0.3217], ["O", "2i", 0.4494, -0.0008, 0.6225], ["O", "2i", 0.4888, 0.6654, 0.947]], "relaxed_in": "LDA", "starting_structure": "a calculated one from the Materials Project", "before_relaxation": {"space_group": "P-1", "cell": {"a": 7.667, "b": 8.442, "c": 11.47, "alpha": 82.43, "beta": 77.37, "gamma": 73.87}, "sites": [["Ag", "2i", 0.1618, 0.478, 0.2111], ["Ag", "2i", 0.3465, 0.0054, 0.2482], ["Ag", "2i", 0.4448, 0.4763, 0.7622], ["Mo", "2i", 0.0717, 0.7691, 0.51], ["Mo", "2i", 0.144, 0.1979, 0.9696], ["Mo", "2i", 0.1835, 0.0003, 0.6818], ["Mo", "2i", 0.2967, 0.7968, 0.9849], ["Mo", "2i", 0.4312, 0.2256, 0.4888], ["O", "1a", 0, 0, 0], ["O", "2i", 0.0312, 0.0079, 0.3786], ["O", "2i", 0.0375, 0.6272, 0.6323], ["O", "2i", 0.0976, 0.1676, 0.7729], ["O", "2i", 0.1128, 0.6703, 0.0242], ["O", "2i", 0.1725, 0.203, 0.1175], ["O", "2i", 0.1845, 0.6534, 0.3881], ["O", "2i", 0.1849, 0.1757, 0.5182], ["O", "2i", 0.2192, 0.8287, 0.7875], ["O", "2i", 0.2456, 0.3508, 0.8883], ["O", "2i", 0.2958, 0.826, 0.5342], ["O", "2i", 0.337, 0.7961, 0.1305], ["O", "2i", 0.3489, 0.0055, 0.9206], ["O", "2i", 0.39, 0.3751, 0.5887], ["O", "2i", 0.4022, 0.3348, 0.3491], ["O", "2i", 0.4461, 0.0126, 0.6207], ["O", "2i", 0.4904, 0.6521, 0.9153]]}}, "notes_on_the_results": {"notes": ["Relaxed Ag₆Mo₁₀O₃₃: space group P-1, 49 atoms in the primitive cell, 12.83 Å³ per atom, 5.64 g/cm³", "Neighbours: Ag1 has 5 O at 2.17 to 2.36 Å and 1 Ag at 2.98 Å. Ag2 has 5 O at 2.32 to 2.43 Å and 2 Ag at 2.93 and 2.98 Å. Ag3 has 5 O at 2.17 to 2.32 Å and 1 Ag at 2.93 Å. Mo1 has 6 O (2 at 1.71, 2 at 1.93 and 2 at 2.21 to 2.30 Å, the nearest two 106° apart) [MoO₆ octahedron, uneven bonds, angles 73 to 106°]. Mo2, Mo4 and Mo5 have 6 O (4 at 1.71 to 1.93 and 2 at 2.20 to 2.29 Å) [MoO₆ octahedron, uneven bonds, angles 74 to 105°]. Mo3 has 6 O at 1.72 to 2.21 Å [MoO₆ octahedron, uneven bonds, angles 74 to 106°]. O1 has 4 Mo (2 at 2.22 and 2 at 2.25 Å). O2 and O16 have 3 Mo (1 at 1.90 to 1.96 and 2 at 2.20 to 2.30 Å) and 1 Ag at 2.32 to 2.43 Å. O3, O7, O10, O14 and O17 have 1 Mo at 1.71 Å and 1 Ag at 2.17 to 2.22 Å (Mo–O–Ag 133 to 152°). O4 and O9 have 2 Mo (1 at 1.72 and 1 at 2.26 to 2.29 Å) (131 to 132° apart). O5 and O13 have 2 Mo at 1.90 to 1.91 Å (111 to 113° apart) and 1 Ag at 2.36 to 2.39 Å. O6, O12 and O15 have 1 Mo at 1.73 to 1.74 Å and 2 Ag at 2.22 to 2.33 Å. O8 and O11 have 3 Mo (2 at 1.92 to 1.93 and 1 at 2.20 to 2.21 Å, the nearest two 149 to 150° apart). The shortest Mo–Mo distance is 3.15 Å and Ag–Mo 3.50 Å.", "DFT ends in this structure both from the starting structure and from a learned potential's guess.", "Formation energy: −1.830 eV per atom, from fcc Ag (space group Fm-3m), bcc Mo (space group Im-3m) and O₂ molecules.", "Magnetism: no moments survive from a start with parallel spins.", "Band gap (LDA): 1.43 eV, indirect, from the zone-boundary point k = (0.5, 0.5, 0) to the zone-boundary point k = (0.5, 0, 0). The least direct gap is 1.46 eV, at a point near k = (0.46, 0.4, −0.05). Here k is in the reciprocal axes of the conventional cell."]}, "run_times": {"this_calculation": ["The learned potential PET-MAD, first guess at the structure, which DFT may not use (49 atoms): 22 s on 4 vCPUs (AMD EPYC).", "LDA single point, 3 runs (49 atoms): from 16 s (18 k-points, spin-polarised) to 27 s (60 k-points) on 16 vCPUs, summing to 62 s.", "LDA relaxation, 4 runs (49 atoms): from 8 s (12 k-points, 2 steps) to 53 s (18 k-points, 16 steps) on 16 vCPUs, summing to 1.8 min.", "LDA single point with band energies, 3 runs (49 atoms, 18 k-points): from 23 s (bands at 45 k-points) to 43 s (bands at 96 k-points) on 16 vCPUs, summing to 1.7 min.", "Together these used 74 vCPU-minutes."]}}